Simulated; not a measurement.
{"formula": "Ti2NbMo", "space_group": "F-43m", "property": "relaxed structure and formation energy", "method": {"name": "r²SCAN", "program": "dft", "known_error": "On alloys and other crystals with few anions or none in our tests, it missed measured formation enthalpies by 0.05 eV per atom and volumes by 1.5% on average. Its competing phases and elements may have used any of our builds. Put on one zero, their energies agreed within 0.13 meV per atom in nine of ten, but about one magnetic run in fifty ended in another state."}, "notes": ["A learned potential took the relaxation's first steps, and DFT finished it. No distortion of lower symmetry was looked for, except any that an order of spins or orbitals brings, so the crystal may be unstable against one.", "The hull is built from a list of measured and predicted phases of these elements, in the same method. Most of those were relaxed by a learned potential and then loosely by DFT, which in a few left the potential's cell as it was.", "In our tests the cohesive energies of 22 transition metals missed by 0.4 eV per atom on average, and a compound carries its elements' errors in proportion.", "The states at the Fermi level are averaged over about 0.1 eV.", "A label such as Ti1 counts that element's sites, in the structure's order.", "The formation energy is relative to ω-Ti (lower in r²SCAN than its usual form), bcc Nb and bcc Mo.", "Our list of phases has no other structure of this formula, so none was compared.", "r²SCAN can give a metal moments that are too large, or that the real one lacks, and can choose the wrong order."], "structure": {"cell": {"a": 6.462}, "sites": [["Ti", "4a", 0, 0, 0], ["Ti", "4c", 0.25, 0.25, 0.25], ["Nb", "4b", 0.5, 0.5, 0.5], ["Mo", "4d", 0.75, 0.75, 0.75]], "relaxed_in": "r²SCAN", "before_relaxation": {"source": "a calculated one from the Open Quantum Materials Database", "space_group": "F-43m", "cell": {"a": 6.439}, "sites": [["Ti", "4a", 0, 0, 0], ["Ti", "4c", 0.25, 0.25, 0.25], ["Nb", "4b", 0.5, 0.5, 0.5], ["Mo", "4d", 0.75, 0.75, 0.75]]}}, "values": {"formation_energy_eV_per_atom": -0.037, "energy_above_hull_meV_per_atom": 33, "cohesive_energy_eV_per_atom": 5.39, "band_gap_eV": 0.0, "states_at_fermi_level_per_eV_per_atom": 1.02, "unenhanced_sommerfeld_coefficient_mJ_per_K2_per_mol_of_atoms": 2.4, "density_g_per_cm3": 7.0, "volume_Å3_per_atom": 16.87, "magnetic_order": "ferromagnetic", "kind_of_order_is_decided_in_this_method": true, "net_moment_μB_per_formula_unit": 2.23, "dimensions_of_bonding": 3, "is_polar": false, "nearest_neighbours_Å": {"Ti–Mo": 2.8, "Ti–Nb": 2.8, "Ti–Ti": 2.8}, "neighbours": {"Ti1": "4 Ti at 2.80 Å, 4 Mo at 2.80 Å and 6 Nb at 3.23 Å", "Ti2": "4 Ti at 2.80 Å, 4 Nb at 2.80 Å and 6 Mo at 3.23 Å", "Nb": "10 Ti (4 at 2.80 and 6 at 3.23 Å) and 4 Mo at 2.80 Å", "Mo": "10 Ti (4 at 2.80 and 6 at 3.23 Å) and 4 Nb at 2.80 Å"}, "lowest_mixture_of_other_formulas": [{"formula": "Nb3Mo2", "space_group": "I4/mmm", "share_of_atoms": 0.417, "formation_energy_eV_per_atom": -0.117, "structure_is_from": "Alexandria"}, {"formula": "Ti", "share_of_atoms": 0.333}, {"formula": "Ti2Mo", "space_group": "C2/m", "share_of_atoms": 0.25, "formation_energy_eV_per_atom": -0.087, "structure_is_by_analogy": true}], "energy_above_that_mixture_meV_per_atom": 33}, "run_times": {"relaxation_and_ground_state": ["The learned potential PET-MAD, first guess at the structure, which DFT may not use (4 atoms): 14 s on 4 vCPUs (AMD EPYC).", "r²SCAN single point, 9 runs: from 5 s (4 atoms, 9×9×9 k-mesh, light settings) to 61 s (8 atoms, 640 k-points, spin-polarised) on 4 vCPUs, summing to 3.2 min.", "r²SCAN single point, 4 runs (spin-polarised): from 9 s (8 atoms, 864 k-points) to 41 s (16 atoms, 216 k-points, light settings) on 16 vCPUs (AMD EPYC), summing to 83 s.", "r²SCAN relaxation (4 atoms, 8×8×8 k-mesh, spin-polarised, 4 steps): 12 s on 4 vCPUs (AMD EPYC).", "r²SCAN relaxation, 4 runs (spin-polarised): from 13 s (4 atoms, 15×15×15 k-mesh, 4 steps) to 21 s (8 atoms, 640 k-points, 5 steps) on 16 vCPUs (AMD EPYC), summing to 72 s.", "r²SCAN single point with band energies (4 atoms, 15×15×15 k-mesh, bands at 132 k-points, spin-polarised): 33 s on 4 vCPUs (Intel Xeon).", "Together these used 58 vCPU-minutes."]}}